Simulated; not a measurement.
{"formula": "Cs2Cu2Si8O19", "space_group": "P2_1/m", "property": "electric field gradients and quadrupole couplings", "method": {"name": "r²SCAN+U (U = 3 eV on Cu)", "program": "dft", "known_error": "In our tests on 74 crystals, none a known magnet or with a U, 83 quadrupole couplings lay typically 10% from the measured ones, but small ones can be far off, and in four salts with nearly degenerate d orbitals Fe's Mössbauer splittings were mostly 1.6 to 3 times too large."}, "notes": ["The gradients are for atoms at rest. Vzz is the tensor's principal value of largest size. A coupling is the size of eQVzz/h, for the isotope's tabulated quadrupole moment Q (Stone, IAEA, INDC(NDS)-0833, 2021). A site's number counts its element's sites in the structure's order.", "The gradients are those of the magnetic state, whose order, uneven filling of the orbitals or slight distortion can give a site a gradient or an asymmetry that the structure's symmetry forbids. Where it makes a site's atoms differ, the largest is given. An NQR line leaves out the hyperfine field of that order, which would split it.", "The remaining notes are on the crystal's structure and ground state.", "In our tests on ten oxides and oxychlorides of divalent Cu, the gap in r²SCAN with a U missed measured ones by 0.4 eV on average, and was from 1.0 too narrow to 0.4 too wide.", "r²SCAN+U can choose the wrong magnetic order, or give one to a crystal that really has none."], "caution": "The crystal's structure or ground state is in some doubt; see the notes after the results.", "values": {"sites": {"Cs1": {"Vzz_1e21_V_per_m2": 8.04, "asymmetry": 0.09, "isotope": "133Cs", "quadrupole_coupling_size_MHz": 0.667, "highest_NQR_line_MHz": 0.143}, "Cs2": {"Vzz_1e21_V_per_m2": -6.57, "asymmetry": 0.74, "isotope": "133Cs", "quadrupole_coupling_size_MHz": 0.545, "highest_NQR_line_MHz": 0.11}, "Cu": {"Vzz_1e21_V_per_m2": -10.9, "asymmetry": 0.04, "Vzz_axis": "along b", "isotope": "63Cu", "quadrupole_coupling_size_MHz": 58.1, "highest_NQR_line_MHz": 29.0}, "Si1": {"Vzz_1e21_V_per_m2": 0.76, "asymmetry": 0.57}, "Si2": {"Vzz_1e21_V_per_m2": -2.99, "asymmetry": 0.2}, "Si3": {"Vzz_1e21_V_per_m2": -3.54, "asymmetry": 0.23}, "Si4": {"Vzz_1e21_V_per_m2": -1.28, "asymmetry": 0.36}, "O1": {"Vzz_1e21_V_per_m2": 10.0, "asymmetry": 0.05, "isotope": "17O", "quadrupole_coupling_size_MHz": 6.21, "highest_NQR_line_MHz": 1.86}, "O2": {"Vzz_1e21_V_per_m2": 9.23, "asymmetry": 0.16, "isotope": "17O", "quadrupole_coupling_size_MHz": 5.71, "highest_NQR_line_MHz": 1.7}, "O3": {"Vzz_1e21_V_per_m2": 8.47, "asymmetry": 0.21, "isotope": "17O", "quadrupole_coupling_size_MHz": 5.24, "highest_NQR_line_MHz": 1.56}, "O4": {"Vzz_1e21_V_per_m2": 8.83, "asymmetry": 0.09, "isotope": "17O", "quadrupole_coupling_size_MHz": 5.47, "highest_NQR_line_MHz": 1.64}, "O5": {"Vzz_1e21_V_per_m2": 8.98, "asymmetry": 0.17, "isotope": "17O", "quadrupole_coupling_size_MHz": 5.56, "highest_NQR_line_MHz": 1.66}, "O6": {"Vzz_1e21_V_per_m2": 8.86, "asymmetry": 0.21, "isotope": "17O", "quadrupole_coupling_size_MHz": 5.48, "highest_NQR_line_MHz": 1.63}, "O7": {"Vzz_1e21_V_per_m2": 8.71, "asymmetry": 0.23, "isotope": "17O", "quadrupole_coupling_size_MHz": 5.39, "highest_NQR_line_MHz": 1.6}, "O8": {"Vzz_1e21_V_per_m2": 6.8, "asymmetry": 0.19, "isotope": "17O", "quadrupole_coupling_size_MHz": 4.21, "highest_NQR_line_MHz": 1.25}, "O9": {"Vzz_1e21_V_per_m2": 6.42, "asymmetry": 0.41, "isotope": "17O", "quadrupole_coupling_size_MHz": 3.97, "highest_NQR_line_MHz": 1.16}, "O10": {"Vzz_1e21_V_per_m2": 7.46, "asymmetry": 0.54, "isotope": "17O", "quadrupole_coupling_size_MHz": 4.62, "highest_NQR_line_MHz": 1.32}, "O11": {"Vzz_1e21_V_per_m2": 7.38, "asymmetry": 0.52, "isotope": "17O", "quadrupole_coupling_size_MHz": 4.57, "highest_NQR_line_MHz": 1.31}, "O12": {"Vzz_1e21_V_per_m2": -6.46, "asymmetry": 0.37, "isotope": "17O", "quadrupole_coupling_size_MHz": 4.0, "highest_NQR_line_MHz": 1.17}}}, "structure": {"cell": {"a": 9.962, "b": 8.529, "c": 11.729, "beta": 94.85}, "sites": [["Cs", "2e", 0.0086, 0.25, 0.5465], ["Cs", "2e", 0.4029, 0.25, 0.021], ["Cu", "4f", 0.3498, 0.0067, 0.5156], ["Si", "4f", 0.0568, 0.0656, 0.8853], ["Si", "4f", 0.1707, 0.07, 0.2805], ["Si", "4f", 0.2972, 0.5645, 0.7676], ["Si", "4f", 0.4361, 0.5672, 0.2636], ["O", "2a", 0, 0, 0], ["O", "2e", 0.0909, 0.25, 0.9021], ["O", "2e", 0.1251, 0.25, 0.2504], ["O", "2e", 0.6005, 0.25, 0.7599], ["O", "2e", 0.669, 0.25, 0.2186], ["O", "4f", 0.0512, 0.5428, 0.223], ["O", "4f", 0.1968, 0.5213, 0.8663], ["O", "4f", 0.1937, 0.0321, 0.4128], ["O", "4f", 0.2437, 0.5087, 0.6434], ["O", "4f", 0.3063, 0.0357, 0.2135], ["O", "4f", 0.4407, 0.0219, 0.8136], ["O", "4f", 0.475, 0.5268, 0.3961]], "relaxed_in": "r²SCAN+U (U = 3 eV on Cu)", "starting_structure": "a calculated one from the Materials Project"}, "ground_state": {"method": "r²SCAN+U", "program": "dft", "energy_above_hull_meV_per_atom": 0, "magnetic_order": "antiferromagnetic"}, "notes_on_the_results": {"notes": ["Among the atoms of Cu, Vzz lies along 2 different directions.", "By Löwdin's projections, Cu's d orbitals hold 9.23 electrons, and dxy + dx²−y² − (dxz + dyz)/2 − dz² is −0.67, with z along the axis of Vzz. These counts move charge from anions to cations, so they compare only between sites with like neighbours, and to about 0.03 electron. A positive imbalance makes Vzz more positive, but uneven p orbitals, which aren't counted, often outweigh it.", "The remaining notes are on the crystal's structure and ground state.", "The electrons with a U may settle in several states, and this is the lowest that a search found in this cell."]}, "run_times": {"this_property": ["r²SCAN+U single point with electric field gradients (62 atoms, 48 k-points, spin-polarised): 4.1 min on 16 vCPUs (AMD EPYC).", "r²SCAN+U single point (62 atoms, 48 k-points, spin-polarised): 5.3 min on 16 vCPUs (AMD EPYC).", "Together these used 2.5 vCPU-hours."]}}